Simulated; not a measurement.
{"formula": "CsRb(SH)2", "space_group": "Pm", "property": "effective masses", "method": {"name": "r²SCAN+rVV10 without spin–orbit coupling or phonons, as the bare bands' conductivity masses, averaged over each edge's carriers at 300 K", "program": "The DFT code and BoltzTraP2 26.3.1", "known_error": "In our tests against HSE06 with spin–orbit coupling, r²SCAN's mean masses were 8% off for the electrons of 12 semiconductors and 13% off for the holes of nine, which were mostly too light."}, "notes": ["A carrier's mass is the harmonic mean over directions.", "The distance to the next band is the least at one k-point, among the states within 0.1 eV of the edge.", "The remaining notes are on the crystal's structure and ground state.", "The gap in r²SCAN+rVV10 is typically 20 to 30% too narrow, by our tests."], "structure": {"cell": {"a": 4.654, "b": 5.25, "c": 7.023, "beta": 102.91}, "sites": [["Cs", "1a", 0, 0, 0], ["Rb", "1b", 0.4509, 0.5, 0.5237], ["H", "1a", 0.7074, 0, 0.3544], ["H", "1b", 0.7581, 0.5, 0.1635], ["S", "1a", 0.9482, 0, 0.502], ["S", "1b", 0.499, 0.5, 0.0318]], "relaxed_in": "r²SCAN+rVV10", "starting_structure": "a calculated one from the Open Quantum Materials Database"}, "values": {"electron_mass_mₑ": 0.43, "electron_masses_by_direction_mₑ": {"along b": 0.38, "at 15° from [10−1]": 0.4, "at 9° from [101]": 0.54}, "electron_density_of_states_mass_mₑ": 0.43, "effective_density_of_conduction_states_at_300_K_per_cm3": 7e+18, "conduction_bottom_at": "Γ", "distance_to_the_next_conduction_band_eV": 0.26, "hole_mass_mₑ": 1.8, "hole_masses_by_direction_mₑ": {"along b": 1.1, "along a": 1.7, "normal to the ab plane": 6.0}, "hole_density_of_states_mass_mₑ": 2.6, "effective_density_of_valence_states_at_300_K_per_cm3": 1.1e+20, "valence_top_at": "Γ", "distance_to_the_next_valence_band_eV": 0.02}, "ground_state": {"method": "r²SCAN+rVV10", "program": "dft", "energy_above_hull_meV_per_atom": 33, "magnetic_order": "none"}, "run_times": {"this_property": ["r²SCAN+rVV10 single point with band energies (6 atoms, 60 k-points, bands at 98 k-points): 24 s on 4 vCPUs (Intel Xeon).", "r²SCAN+rVV10 single point with band energies, 4 runs (6 atoms, 60 k-points): from 7 s (bands at 320 k-points) to 12 s (bands at 285 k-points) on 16 vCPUs (Intel Xeon), summing to 37 s.", "BoltzTraP2, band interpolation and Boltzmann transport (6 atoms, 6 bands, 614 irreducible k-points): 10 s on 4 vCPUs (AMD EPYC).", "Together these used 12 vCPU-minutes."]}}